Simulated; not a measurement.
{"formula": "Mg4Ga2N", "space_group": "I4_1/amd", "property": "electron–phonon coupling and superconductivity", "method": {"name": "An attempt at harmonic phonons and their coupling to the electrons by linear response in r²SCAN, without spin–orbit coupling", "program": "dft", "known_error": "In our tests, several metals that have been made had an imaginary phonon in PBEsol, and of the 48 that didn't, three had one in r²SCAN."}, "structure": {"origin_choice": 2, "cell": {"a": 4.225, "c": 25.279}, "sites": [["Mg", "8e", 0, 0.25, 0.1222], ["Mg", "8e", 0, 0.25, 0.7916], ["Ga", "8e", 0, 0.25, 0.2839], ["N", "4a", 0, 0.75, 0.125]], "relaxed_in": "r²SCAN", "starting_structure": "a calculated one, made by putting other elements into a structure from the Materials Project or the Crystallography Open Database and relaxing it with the learned potential PET-OMat"}, "values": {"electron_phonon_coupling_lambda": null, "superconducting_temperature_K": null}, "ground_state": {"method": "r²SCAN", "program": "dft", "energy_above_hull_meV_per_atom": 0, "magnetic_order": "none"}, "notes_on_the_results": {"notes": ["No value is given. In r²SCAN it has an imaginary harmonic phonon, of 5.2i meV at q = (0.4, 0.4, 0) in the reciprocal axes of the cell that is given. The crystal may distort, or be held by its atoms' own motion, or the functional may be wrong. In that phonon, Mg has 99% of the atoms' mean square displacement. That displacement is 99% in the plane of a and b. Of the mean square motion between Mg and its nearest neighbours (N), nearly all is across the bonds. There were 2 runs, in which the phonons' mesh, the k-points and the Fermi surface's mesh stood for supercells of the following widths. At 13, 38 and 101 Å, some phonons came out imaginary between the calculated wavevectors. At 20, 39 and 117 Å, a calculated phonon was imaginary, at 5.2i meV."]}, "run_times": {"this_property": ["r²SCAN single point, 2 runs (14 atoms): 5 s (49 k-points) and 16 s (400 k-points) on 4 vCPUs (AMD EPYC).", "r²SCAN relaxation (14 atoms, 243 k-points, 3 steps): 7 s on 16 vCPUs (AMD EPYC).", "r²SCAN DFPT electron–phonon coupling with its ground state, Boltzmann resistivity and Eliashberg equations, completed despite an imaginary phonon (14 atoms, 243 k-points, 9-point q-mesh, 4,608-point fine k- and q-mesh): 49 min on 60 vCPUs (Intel Xeon).", "r²SCAN DFPT electron–phonon coupling with its ground state, Boltzmann resistivity and Eliashberg equations, stopped early after an imaginary phonon (14 atoms, 200 k-points, 25-point q-mesh): 6.7 min on 60 vCPUs (Intel Xeon).", "Together these used 56 vCPU-hours."]}}